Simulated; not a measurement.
{"subject": "A step of wet etching: the In–As bond of InCl₂(H₂O)–AsH₂, attacked in water by HCl, with 3 further water molecules", "context": "The cluster is a free molecule that stands for one site of InAs, with no lattice to hold it. A metal starts with at most four neighbours here, fewer than it has in many solids, and so may react far more easily than its film. Its levels include its uptake of water, which is taken to be fast, so they aren't like for like with a nonmetal's. It can take up only the case's own few waters, which it shares with any second metal, so it may still have too few. The etchant is met in hydrochloric acid and the SC-2 clean. Clusters and etchants are crossed systematically, so this needn't be a workable etch, and one step's rate isn't a film's etch rate.", "cluster_smiles": "[OH2]->[In:1]([Cl])([Cl])[AsH2:2]", "etchant_smiles": "[ClH:3]", "numbered_atoms": "1 is the centre, 2 leaves it, and 3 or an atom like it attacks. Protons on N, O, S and halogens are free to move, so the names are of the starting forms.", "total_charge": 0, "method": {"search": "A learned potential (OrbMol-v2), with a correction for the solvent that we fitted to DFT, searched at random for the complexes, intermediates and saddles, with protons passing directly or by way of the other molecules. It kept only paths on which the named etchant breaks the named bond, though a water may bind the centre too, and which leave the cluster's other bonds whole. So an attack by another of the molecules, on another bond or on a capping group may be faster. Most of that search ran on a quicker network that we taught to copy the potential, which then refined the lowest. A second search tried more of the waters on each metal, and other ways of sharing them and their protons, at the minima and saddles of the likelier paths, and a third did so again at those that then seemed to decide the barrier. DFT converged those that seemed clearly lower, and ωB97M-V chose among them. B3LYP-D4 binds each of a metal's ligands about 10 kJ/mol more weakly than ωB97M-V. That, and its liking for H₃O⁺, were then allowed for in choosing those forms, the paths and the side wells. All structures are closed shells, so no path by way of radicals, or of the solid's own electrons and holes, was searched.", "structures_and_vibrations": "B3LYP-D4 in PySCF, in a C-PCM continuum of water with SMD's radii (but at least 2 Å for metals), then converged the lowest candidates, followed each saddle downhill to both its ends by relaxations in short steps, and gave the vibrations, by differences of its forces. Its basis is def2-SVP on H to F, and def2-TZVP on heavier atoms without the main groups' f functions, with diffuse functions on N, chalcogens and halogens. Every structure, vibration and energy here is from DFT or beyond. ", "energies": "Final energies are single points by PySCF, in the def2-TZVPD basis with density fitting, in SMD's continuum of water at 25 °C, with SMD18's radii for Br and I and at least 2 Å for each metal. Elements past Kr have def2's scalar-relativistic core potentials, and there is no other relativity, no spin–orbit coupling and no counterpoise correction. The second continuum is C-PCM, with 1.2 times the van der Waals radii (1.32 Å for H, and at least 2.4 Å for metals) and no surface tensions. The values in a vacuum are on the same structures. There most ions with two or more negative charges don't bind their last electrons, which only the basis holds in. CCSD(T) is a composite estimate of its basis limit in a vacuum, with ωB97M-V's solvation energy added: Hartree–Fock in quadruple zeta, MP2's correlation extrapolated from triple and quadruple zeta (both by PySCF), and Psi4's DLPNO-CCSD(T) less its local MP2 in triple zeta, with its normal cut-offs, but for a tight one on pairs and looser ones on triples. The bases are jun-cc-pV(n+d)Z for H, B to F and Al to Cl, cc-pwCVnZ for the d block, and aug-cc-pwCVnZ less its highest diffuse shell for the heavier p block, with core potentials from Cu on. The d block's outer cores and the heavier p block's d shells are correlated, and other cores are frozen. On 14 small reactions of ours, the local approximation was 0.014 eV (0.6% of their mean size) from canonical CCSD(T) on average, and at most 0.04 eV (3%), and bound every complex a little too weakly.", "charges_and_bond_orders": "Charges, Wiberg's bond orders (both in intrinsic atomic orbitals) and frontier levels are ωB97M-V's in SMD. Atoms are numbered by their lines in that point's own structure, and angles are in degrees.", "free_energies": "A free energy adds to each method's energy the zero-point and thermal terms of a rigid rotor and harmonic oscillator, with Grimme's free-rotor entropy for soft modes, at 1 mol/L. Each state is the lowest arrangement that was found for it, with no symmetry number or entropy of conformers, so values are for one bond. Changes of conformer and of hydrogen bonds, the moves of protons away from an intermediate's centre or within the reactants' and products' complexes, and a metal's uptake of water are all taken to be fast.", "barriers_and_rates": "The barrier is the largest rise in free energy along the path, from the separate reactants, their complex, or any intermediate that is reached before that rise's top. B3LYP-D4, with estimated thermal terms, judges which minima off the path are so reached. But where such a minimum seemed deep enough to raise the barrier, and its way in lay within about 30 kJ/mol of that top, ωB97M-V at 25 °C settles it for all methods. Every method's barrier is along the path that is lowest by ωB97M-V, which needn't be its own lowest. Rates are Eyring's, with no tunnelling or recrossing. The continuum is that of pure water at 25 °C at every temperature, which is a rough stand-in for a hot or concentrated bath, and its own entropy is counted in the energy. Bringing molecules together costs a gas's entropy here, so a barrier from the separate reactants probably grows too fast with temperature, by roughly 15 kJ/mol in 100 K, and these rates give no reliable activation energy."}, "known_errors": "These calculations missed their check against measurements, in every method. On 31 measured rates of molecules in water, ωB97M-V's barriers are 13 kJ/mol (17%) off on average, which is over a hundredfold in rate. It orders 49 of 53 clearly different pairs of molecules' rates rightly, but its differences are about as far off as the measured ones are large. Against 19 etch rates of Si, Ge and their compounds, each taken as one site's barrier, it's 27 kJ/mol (30%) off, and orders only 16 of 21 clear pairs rightly, so it doesn't predict selectivities. Its 22 activation energies are 30 kJ/mol (51%) too low on average. No molecule tested an oxidation, fluoride's attack on Si, or any bond of Si or Ge but Si–O, and nothing tested HfO₂, ZrO₂, a low-k film or any III–V compound but AlN. For metals, ωB97M-V's barriers are 15 kJ/mol (29%) too low on average for eight exchanges on dissolved Al and Ga. Against nine etch rates of metals' oxides they are 44 (54%) too low, and order only 8 of 14 clear pairs rightly. In our own tests, three new searches in place of the one, with an earlier and less thorough way of following them up, moved 102 barriers by 4 kJ/mol (6%) on average, 13 of them by over 10, and by at most 26. Converging and vibrating the structures again in a triple-zeta basis on every atom moved 21 smaller cases' barriers by 1.2 kJ/mol (1.4%) on average, and by at most 4. The forces leave out the grid's response. Adding it, on a finer grid, moved 34 structures' free energies by 0.3 kJ/mol on average (0.4% of a typical barrier), and by at most 3.", "separate_reactants": {"about": "The zero of every level is the cluster alone at 1 mol/L, and the etchant together with its waters at 1 mol/L, each in the continuum. That leaves out the coming together of Cl⁻ and H₃O⁺ from a dilute bath, whose free energy is +22 kJ/mol by ωB97M-V at 1 mol/L, from three waters round each. Its metal has taken up no more water there, so the other levels include any that it then binds.", "cluster": {"centre": "In2", "centre's_charge": 1.06, "centre's_neighbours": [{"atoms": "In2–As5", "group": "AsH₂, which leaves", "length_ang": 2.589, "bond_order": 0.97, "charge": -0.1}, {"atoms": "In2–O1", "group": "OH₂", "length_ang": 2.302, "bond_order": 0.25, "charge": -0.72, "hydrogen_bonds_accepted": 0, "angle_from_the_leaving_atom": 106}, {"atoms": "In2–Cl3", "group": "Cl", "length_ang": 2.446, "bond_order": 0.67, "charge": -0.55, "hydrogen_bonds_accepted": 0, "angle_from_the_leaving_atom": 126}, {"atoms": "In2–Cl4", "group": "Cl", "length_ang": 2.449, "bond_order": 0.67, "charge": -0.55, "hydrogen_bonds_accepted": 0, "angle_from_the_leaving_atom": 123}], "highest_filled_eV": -9.009, "lowest_empty_eV": 0.092}, "etchant_with_its_waters": {"molecules": "Cl⁻ + H₃O⁺ + 2 H₂O", "highest_filled_eV": -9.665}}, "mechanism": "binding first: the metal takes a new group, beside its waters or in place of one, and the bond breaks afterwards", "lowest_path_found": [{"point": "the reactants' complex", "molecules": "AsInH₄OCl₂ + Cl⁻ + H₃O⁺ + 2 H₂O", "free_energy_at_25_C_kJ_per_mol": {"ωB97M-V": 14.5, "PBE0-D3(BJ)": 7.1, "r²SCAN-D4": 11.1, "LC-ωPBE-D3(BJ)": 11.7, "ωB97M-V in C-PCM": 19.0}, "energy_without_thermal_terms_by_ωB97M-V_kJ_per_mol": -46.3, "centre": "In2", "centre's_charge": 1.04, "centre's_neighbours": [{"atoms": "In2–As5", "group": "AsH₂, which leaves", "length_ang": 2.586, "bond_order": 0.97, "charge": -0.1}, {"atoms": "In2–O1", "group": "OH₂", "length_ang": 2.247, "bond_order": 0.29, "charge": -0.73, "hydrogen_bonds_accepted": 0, "angle_from_the_leaving_atom": 110}, {"atoms": "In2–Cl3", "group": "Cl", "length_ang": 2.492, "bond_order": 0.6, "charge": -0.52, "hydrogen_bonds_accepted": 1, "angle_from_the_leaving_atom": 118}, {"atoms": "In2–Cl4", "group": "Cl", "length_ang": 2.44, "bond_order": 0.69, "charge": -0.53, "hydrogen_bonds_accepted": 0, "angle_from_the_leaving_atom": 129}]}, {"point": "saddle 1", "what": "Between the two ends of its descents, In2–Cl6 forms.", "unstable_mode_per_cm": "59i", "that_mode_mostly_changes": ["In2–Cl6"], "free_energy_at_25_C_kJ_per_mol": {"ωB97M-V": 26.8, "PBE0-D3(BJ)": 25.2, "r²SCAN-D4": 26.0, "LC-ωPBE-D3(BJ)": 27.7, "ωB97M-V in C-PCM": 32.1}, "energy_without_thermal_terms_by_ωB97M-V_kJ_per_mol": -38.7, "centre": "In2", "centre's_charge": 0.95, "centre's_neighbours": [{"atoms": "In2–As5", "group": "AsH₂, which leaves", "length_ang": 2.592, "bond_order": 0.96, "charge": -0.1}, {"atoms": "In2–O1", "group": "OH₂", "length_ang": 2.328, "bond_order": 0.23, "charge": -0.69, "hydrogen_bonds_accepted": 1, "angle_from_the_leaving_atom": 120}, {"atoms": "In2–Cl3", "group": "Cl", "length_ang": 2.436, "bond_order": 0.7, "charge": -0.52, "hydrogen_bonds_accepted": 0, "angle_from_the_leaving_atom": 134}, {"atoms": "In2–Cl4", "group": "Cl", "length_ang": 2.538, "bond_order": 0.55, "charge": -0.57, "hydrogen_bonds_accepted": 1, "angle_from_the_leaving_atom": 108}, {"atoms": "In2–Cl6", "group": "Cl", "length_ang": 3.133, "bond_order": 0.21, "charge": -0.7, "hydrogen_bonds_accepted": 2, "angle_from_the_leaving_atom": 85}]}, {"point": "intermediate 1", "what": "an intermediate with the bond whole, and a new group other than water on the metal", "molecules": "AsInH₂Cl₃⁻ + H₃O⁺ + 3 H₂O", "free_energy_at_25_C_kJ_per_mol": {"ωB97M-V": -14.5, "PBE0-D3(BJ)": -21.0, "r²SCAN-D4": -14.8, "LC-ωPBE-D3(BJ)": -18.8, "ωB97M-V in C-PCM": -11.7}, "energy_without_thermal_terms_by_ωB97M-V_kJ_per_mol": -73.4, "centre": "In2", "centre's_charge": 0.91, "centre's_neighbours": [{"atoms": "In2–As5", "group": "AsH₂, which leaves", "length_ang": 2.598, "bond_order": 0.94, "charge": -0.13}, {"atoms": "In2–Cl3", "group": "Cl", "length_ang": 2.457, "bond_order": 0.67, "charge": -0.54, "hydrogen_bonds_accepted": 0, "angle_from_the_leaving_atom": 124}, {"atoms": "In2–Cl4", "group": "Cl", "length_ang": 2.493, "bond_order": 0.59, "charge": -0.54, "hydrogen_bonds_accepted": 1, "angle_from_the_leaving_atom": 115}, {"atoms": "In2–Cl6", "group": "Cl", "length_ang": 2.52, "bond_order": 0.55, "charge": -0.53, "hydrogen_bonds_accepted": 2, "angle_from_the_leaving_atom": 114}]}, {"point": "saddle 2", "what": "Between the two ends of its descents, H19 moves from O9 to As5.", "unstable_mode_per_cm": "755i", "that_mode_mostly_changes": ["O9–H19", "As5–H19"], "free_energy_at_25_C_kJ_per_mol": {"ωB97M-V": 36.5, "PBE0-D3(BJ)": 25.5, "r²SCAN-D4": 31.1, "LC-ωPBE-D3(BJ)": 18.6, "ωB97M-V in C-PCM": 44.7}, "energy_without_thermal_terms_by_ωB97M-V_kJ_per_mol": -11.3, "centre": "In2", "centre's_charge": 1.01, "centre's_neighbours": [{"atoms": "In2–As5", "group": "AsH₃, which leaves", "length_ang": 2.592, "bond_order": 0.77, "charge": 0.16}, {"atoms": "In2–Cl3", "group": "Cl", "length_ang": 2.453, "bond_order": 0.64, "charge": -0.52, "hydrogen_bonds_accepted": 1, "angle_from_the_leaving_atom": 113}, {"atoms": "In2–Cl4", "group": "Cl", "length_ang": 2.428, "bond_order": 0.7, "charge": -0.52, "hydrogen_bonds_accepted": 0, "angle_from_the_leaving_atom": 118}, {"atoms": "In2–Cl6", "group": "Cl", "length_ang": 2.457, "bond_order": 0.63, "charge": -0.53, "hydrogen_bonds_accepted": 1, "angle_from_the_leaving_atom": 111}], "other_changing_bonds": [{"atoms": "As5–H19", "length_ang": 1.652, "bond_order": 0.68}, {"atoms": "O9–H19", "length_ang": 1.414, "bond_order": 0.26}]}, {"point": "intermediate 2", "what": "an intermediate with the bond whole, and a new group other than water on the metal", "molecules": "AsInH₇O₂Cl₃ + 2 H₂O", "free_energy_at_25_C_kJ_per_mol": {"ωB97M-V": -15.5, "PBE0-D3(BJ)": 2.3, "r²SCAN-D4": -5.2, "LC-ωPBE-D3(BJ)": -25.6, "ωB97M-V in C-PCM": -16.9}, "energy_without_thermal_terms_by_ωB97M-V_kJ_per_mol": -67.5, "centre": "In2", "centre's_charge": 1.09, "centre's_neighbours": [{"atoms": "In2–As5", "group": "AsH₃, which leaves", "length_ang": 2.777, "bond_order": 0.49, "charge": 0.29}, {"atoms": "In2–O1", "group": "OH₂", "length_ang": 2.343, "bond_order": 0.23, "charge": -0.74, "hydrogen_bonds_accepted": 0, "angle_from_the_leaving_atom": 82}, {"atoms": "In2–Cl3", "group": "Cl", "length_ang": 2.481, "bond_order": 0.62, "charge": -0.57, "hydrogen_bonds_accepted": 0, "angle_from_the_leaving_atom": 166}, {"atoms": "In2–Cl4", "group": "Cl", "length_ang": 2.499, "bond_order": 0.6, "charge": -0.58, "hydrogen_bonds_accepted": 0, "angle_from_the_leaving_atom": 90}, {"atoms": "In2–Cl6", "group": "Cl", "length_ang": 2.527, "bond_order": 0.56, "charge": -0.56, "hydrogen_bonds_accepted": 1, "angle_from_the_leaving_atom": 93}, {"atoms": "In2–O7", "group": "OH₂", "length_ang": 2.322, "bond_order": 0.25, "charge": -0.75, "hydrogen_bonds_accepted": 0, "angle_from_the_leaving_atom": 83}]}, {"point": "saddle 3", "what": "Between the two ends of its descents, In2–As5 breaks.", "unstable_mode_per_cm": "25i", "that_mode_mostly_changes": ["In2–As5"], "free_energy_at_25_C_kJ_per_mol": {"ωB97M-V": -5.9, "PBE0-D3(BJ)": 15.9, "r²SCAN-D4": 6.6, "LC-ωPBE-D3(BJ)": -9.4, "ωB97M-V in C-PCM": -8.9}, "energy_without_thermal_terms_by_ωB97M-V_kJ_per_mol": -54.5, "centre": "In2", "centre's_charge": 1.2, "centre's_neighbours": [{"atoms": "In2–As5", "group": "AsH₃, which leaves", "length_ang": 3.846, "bond_order": 0.07, "charge": 0.12}, {"atoms": "In2–O1", "group": "OH₂", "length_ang": 2.302, "bond_order": 0.26, "charge": -0.73, "hydrogen_bonds_accepted": 0, "angle_from_the_leaving_atom": 79}, {"atoms": "In2–Cl3", "group": "Cl", "length_ang": 2.48, "bond_order": 0.62, "charge": -0.55, "hydrogen_bonds_accepted": 1, "angle_from_the_leaving_atom": 87}, {"atoms": "In2–Cl4", "group": "Cl", "length_ang": 2.421, "bond_order": 0.69, "charge": -0.53, "hydrogen_bonds_accepted": 0, "angle_from_the_leaving_atom": 168}, {"atoms": "In2–Cl6", "group": "Cl", "length_ang": 2.437, "bond_order": 0.67, "charge": -0.53, "hydrogen_bonds_accepted": 0, "angle_from_the_leaving_atom": 76}, {"atoms": "In2–O7", "group": "OH₂", "length_ang": 2.199, "bond_order": 0.33, "charge": -0.74, "hydrogen_bonds_accepted": 0, "angle_from_the_leaving_atom": 67}]}, {"point": "the products' complex", "molecules": "InH₆O₃Cl₃ + AsH₃ + H₂O", "free_energy_at_25_C_kJ_per_mol": {"ωB97M-V": -19.5, "PBE0-D3(BJ)": 7.8, "r²SCAN-D4": -6.5, "LC-ωPBE-D3(BJ)": -20.0, "ωB97M-V in C-PCM": -26.9}, "energy_without_thermal_terms_by_ωB97M-V_kJ_per_mol": -68.9, "centre": "In2", "centre's_charge": 1.21, "centre's_neighbours": [{"atoms": "In2–As5", "group": "AsH₃, which leaves", "length_ang": 4.769, "bond_order": 0, "charge": 0.12}, {"atoms": "In2–O1", "group": "OH₂", "length_ang": 2.299, "bond_order": 0.26, "charge": -0.73, "hydrogen_bonds_accepted": 0}, {"atoms": "In2–Cl3", "group": "Cl", "length_ang": 2.467, "bond_order": 0.63, "charge": -0.57, "hydrogen_bonds_accepted": 0}, {"atoms": "In2–Cl4", "group": "Cl", "length_ang": 2.473, "bond_order": 0.63, "charge": -0.57, "hydrogen_bonds_accepted": 0}, {"atoms": "In2–Cl6", "group": "Cl", "length_ang": 2.472, "bond_order": 0.63, "charge": -0.57, "hydrogen_bonds_accepted": 0}, {"atoms": "In2–O7", "group": "OH₂", "length_ang": 2.315, "bond_order": 0.25, "charge": -0.74, "hydrogen_bonds_accepted": 0}, {"atoms": "In2–O8", "group": "OH₂", "length_ang": 2.312, "bond_order": 0.24, "charge": -0.72, "hydrogen_bonds_accepted": 0}]}], "barrier": {"at_25_C_kJ_per_mol": {"ωB97M-V": 51.0, "PBE0-D3(BJ)": 46.5, "r²SCAN-D4": 45.9, "LC-ωPBE-D3(BJ)": 37.4, "ωB97M-V in C-PCM": 56.5}, "range_over_the_methods_kJ_per_mol": 19.1, "that_range_as_percent_of_ωB97M-V's_barrier": 37, "by_ωB97M-V_it_runs": "from intermediate 1 to saddle 2", "its_parts_by_ωB97M-V_kJ_per_mol": {"energy_in_a_vacuum": 70.8, "the_continuum": -8.7, "zero_point_energy": -12.9, "thermal_enthalpy": -1.0, "minus_T_times_entropy": 2.8}, "the_same_rise_by_the_structures'_B3LYP-D4_kJ_per_mol": 45.5}, "rates": [{"celsius": 25, "barrier_by_ωB97M-V_kJ_per_mol": 51.0, "log10_of_the_rate_per_second_with_1_mol_per_L_of_etchant_with_its_parts_together": {"ωB97M-V": 3.9, "PBE0-D3(BJ)": 4.6, "r²SCAN-D4": 4.8, "LC-ωPBE-D3(BJ)": 6.2, "ωB97M-V in C-PCM": 2.9}}, {"celsius": 80, "barrier_by_ωB97M-V_kJ_per_mol": 51.4, "log10_of_the_rate_per_second_with_1_mol_per_L_of_etchant_with_its_parts_together": {"ωB97M-V": 5.3, "PBE0-D3(BJ)": 5.9, "r²SCAN-D4": 6.0, "LC-ωPBE-D3(BJ)": 7.2, "ωB97M-V in C-PCM": 4.5}}], "net_reaction": {"about": "That bond's reaction with the neutral reagent, between separate molecules in the continuum with no explicit water, each at 1 mol/L but for water, which is pure. Against eight measured equilibria, ωB97M-V's net reactions are 28 kJ/mol (109%) too favourable for the four in which HF replaces a borate's OH, and 6 (47%) off on average for the rest.", "smiles": "Cl + [OH2]->[In]([Cl])([Cl])[AsH2] >> [AsH3] + [OH2]->[In]([Cl])([Cl])[Cl]", "free_energy_at_25_C_kJ_per_mol": {"ωB97M-V": -31.0, "PBE0-D3(BJ)": -23.3, "r²SCAN-D4": -28.7, "LC-ωPBE-D3(BJ)": -35.2, "CCSD(T)": -31.8, "ωB97M-V in C-PCM": -29.4}, "energy_without_thermal_terms_by_ωB97M-V_kJ_per_mol": -27.2}, "other_saddles_or_held_points": {"about": "These are the structures' own B3LYP-D4 energies, with no thermal terms, above the reactants' complex. None is on the paths above.", "list": [{"between": ["intermediate 2", "an intermediate with the bond whole, and no new group other than water on the metal"], "is_a_saddle": true, "energy_kJ_per_mol": 27.1, "changing_bonds_ang": ["In–Cl 3.40"]}, {"between": ["the reactants' complex", "an intermediate with the bond whole, and no new group other than water on the metal"], "is_a_saddle": true, "energy_kJ_per_mol": 57.7, "changing_bonds_ang": ["As–H 1.78", "Cl–H 1.58"]}]}, "starts_in_the_search": 10225, "doubts": ["Some of these results are doubtful; see the notes after them."], "series": ["InCl₂(H₂O) bound to an element of group V, in which what changes is the group that leaves", "InCl₂(H₂O)–AsH₂ with each etchant"], "structures_ang": {"the separate cluster": ["O -0.524 0.337 1.887", "In -0.315 -0.318 -0.310", "Cl -2.644 0.246 -0.800", "Cl -0.391 -2.733 0.087", "As 1.775 0.906 -1.223", "H 0.308 0.276 2.389", "H -1.181 -0.153 2.412", "H 0.927 1.670 -2.238", "H 2.046 -0.232 -2.205"], "the reactants' complex": ["O -1.618 0.694 0.940", "In -1.937 -1.277 -0.091", "Cl -0.364 -2.640 1.279", "Cl -4.045 -1.750 1.044", "As -1.471 -1.051 -2.625", "Cl 0.190 2.720 -0.448", "O 1.691 0.229 -1.569", "O 1.638 1.409 2.011", "O 2.061 -0.737 0.726", "H -1.285 0.649 1.853", "H -1.031 1.347 0.462", "H -2.214 -2.351 -2.921", "H -2.717 -0.194 -2.824", "H 1.219 1.065 -1.324", "H 1.033 -0.280 -2.077", "H 1.915 -0.406 -0.261", "H 2.452 1.867 2.274", "H 1.238 1.966 1.299", "H 1.326 -1.368 0.935", "H 1.919 0.109 1.316"], "saddle 1": ["O -0.525 -0.121 -1.980", "In -0.360 -1.720 -0.296", "Cl -0.503 -3.718 -1.684", "Cl -2.838 -1.329 0.094", "As 0.897 -1.146 1.896", "Cl 2.311 -0.938 -1.734", "O -0.380 2.060 -0.414", "O -1.778 1.306 1.589", "O 2.083 1.645 0.025", "H 0.389 -0.190 -2.356", "H -1.158 -0.295 -2.700", "H 1.820 -2.352 1.743", "H -0.114 -1.937 2.725", "H -0.569 1.357 -1.094", "H 0.633 1.938 -0.194", "H -0.924 1.789 0.423", "H -2.208 0.493 1.244", "H -1.187 0.990 2.293", "H 2.167 1.334 0.942", "H 2.244 0.833 -0.521"], "intermediate 1": ["O -0.662 1.037 -2.698", "In -0.108 -2.161 0.221", "Cl -0.221 -4.583 -0.172", "Cl -2.388 -1.457 -0.502", "As 0.705 -1.106 2.452", "Cl 1.230 -1.444 -1.790", "O -0.158 2.221 -0.464", "O -1.831 1.229 1.215", "O 2.157 1.168 -0.033", "H -0.158 0.206 -2.572", "H -1.590 0.757 -2.755", "H 2.153 -1.493 2.154", "H 0.444 -2.395 3.227", "H -0.408 1.795 -1.363", "H 0.766 1.842 -0.234", "H -0.821 1.850 0.229", "H -2.136 0.418 0.755", "H -1.316 0.895 1.970", "H 2.271 0.894 0.892", "H 2.073 0.330 -0.532"], "saddle 2": ["O 0.724 2.004 0.574", "In 0.971 -1.953 1.664", "Cl -1.332 -1.755 2.485", "Cl 1.866 -3.915 2.779", "As 1.143 -1.840 -0.920", "Cl 2.116 -0.049 2.712", "O -1.906 1.067 0.850", "O -2.194 0.626 -1.830", "O 0.479 0.959 -1.962", "H 0.943 2.929 0.768", "H -1.002 1.452 0.816", "H 0.251 -2.924 -1.451", "H 2.505 -2.367 -1.273", "H -2.204 0.774 -0.849", "H -0.515 0.891 -2.027", "H -1.796 0.232 1.342", "H 1.253 1.473 1.201", "H -2.756 1.323 -2.201", "H 0.819 -0.358 -1.573", "H 0.635 1.431 -1.107"], "intermediate 2": ["O 1.315 1.523 -1.237", "In 1.554 0.170 0.660", "Cl 2.385 2.206 1.811", "Cl 3.776 -0.609 -0.179", "As 0.270 -1.676 -0.968", "Cl 1.406 -1.315 2.700", "O -0.611 0.895 1.083", "O -1.394 1.527 -1.492", "O -1.773 -1.268 2.256", "H 0.354 1.620 -1.453", "H 1.643 2.424 -1.082", "H 0.644 -3.123 -0.789", "H 0.460 -1.529 -2.454", "H -1.229 -1.769 -0.888", "H -1.149 0.152 1.463", "H -1.037 1.123 0.224", "H -1.760 0.813 -2.039", "H -1.904 2.320 -1.723", "H -0.881 -1.576 2.516", "H -2.069 -1.910 1.590"], "saddle 3": ["O -0.193 -1.064 2.328", "In -1.707 0.156 1.097", "Cl -2.885 1.402 -0.694", "Cl -2.596 1.210 3.088", "As 0.423 -1.421 -1.689", "Cl -2.780 -1.994 0.693", "O 0.104 1.315 0.635", "O 2.173 -0.322 1.255", "O 0.055 2.248 -1.858", "H -0.369 -2.018 2.274", "H 0.744 -0.939 2.028", "H -0.818 -0.758 -2.271", "H 1.377 -0.553 -2.507", "H 0.417 -2.539 -2.728", "H 0.950 0.828 0.799", "H 0.148 1.670 -0.302", "H 2.471 -0.853 0.498", "H 2.972 -0.082 1.751", "H 0.424 1.557 -2.434", "H -0.910 2.158 -1.961"], "the products' complex": ["O -1.024 -0.442 -0.479", "In -0.376 1.763 -0.517", "Cl -2.114 2.252 1.164", "Cl 0.845 3.913 -0.527", "As -0.620 -1.315 3.117", "Cl -1.661 1.998 -2.615", "O 1.428 0.893 -1.678", "O 0.987 1.062 1.214", "O 0.508 -1.550 -2.443", "H -0.534 -0.981 -1.150", "H -0.852 -0.863 0.381", "H -1.933 -2.009 2.788", "H -1.139 -0.696 4.405", "H -0.012 -2.530 3.800", "H 1.731 1.460 -2.406", "H 1.217 0.014 -2.080", "H 0.595 0.341 1.757", "H 1.827 0.705 0.880", "H 0.091 -1.664 -3.313", "H 1.035 -2.352 -2.299"]}, "notes_on_the_results": {"doubts": ["For saddle 3: the surface is so flat that the vibrations don't confirm it as a saddle."]}, "run_times": ["search by a learned potential (OrbMol-v2) plus a model of solvation, 6 runs (11 to 20 atoms): 124 to 1,443 s each on 16 vCPUs (AMD EPYC, Intel Xeon).", "convergence of saddles, with the descents to their ends, by B3LYP-D4 in C-PCM water, in PySCF, 7 runs (20 atoms): 261 to 2,078 s each on 8 vCPUs (AMD EPYC, Intel Xeon).", "relaxation of the lowest candidates by B3LYP-D4 in C-PCM water, in PySCF, 7 runs (20 atoms): 127 to 630 s each on 8 vCPUs (AMD EPYC, Intel Xeon).", "vibrations by B3LYP-D4 in C-PCM water, in PySCF, 7 runs (20 atoms): 613 to 801 s each on 16 vCPUs (AMD EPYC, Intel Xeon).", "def2-TZVPD single points in PySCF, in four functionals in SMD water, and in ωB97M-V also in C-PCM and a vacuum, 16 runs (2 to 20 atoms): 9 to 1,032 s each on 4 vCPUs (AMD EPYC, Intel Xeon).", "search by a learned potential (OrbMol-v2) plus a model of solvation, 4 runs (2 to 9 atoms): 9 to 188 s each on 4 vCPUs (AMD EPYC).", "relaxation of the lowest candidates by B3LYP-D4 in C-PCM water, in PySCF, 5 runs (2 to 11 atoms): 16 to 324 s each on 4 vCPUs (AMD EPYC).", "vibrations by B3LYP-D4 in C-PCM water, in PySCF, 5 runs (2 to 11 atoms): 7 to 259 s each on 4 vCPUs (AMD EPYC)."]}